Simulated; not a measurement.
{"material": "amorphous Ge₂₉Te₆₁Se₁₀", "family": "infrared chalcogenide glasses", "design": {"base": "Te", "second": "Ge", "second_percent": 29, "third": "Se", "third_percent": 10, "fourth": null, "fourth_percent": 0}, "nominal_atomic_percent": {"Ge": 29.0, "Se": 10.0, "Te": 61.0}, "method": "One cell of this glass, which learned potentials quenched from the melt and DFT then relaxed. One cell's values scatter about the glass's. The melts were cooled under a load, which was chosen to bring six trial glasses near their measured densities. So fast a quench leaves more disorder than a real glass has, and the composition may really crystallise or unmix. VASP then calculated the cells in r²SCAN+rVV10 at one k-point, without spin. A cell counts as relaxed if no force is over 0.15 eV/Å. A learned potential proposes how the ions follow a strain or a field, and directions in which it slides are pinned. That can leave one cell's modulus a fifth too high. The moduli are Voigt's averages, an upper bound. Neighbours are counted within 0.4 Å of the sum of their covalent radii but not across four-membered rings, and their means are over the atoms. The mean bond length averages each kind of bond's median. The formation energy is from the elements' crystals and molecules, whose runs had their own cutoff and k-meshes, with no correction. The electrons' responses are plain r²SCAN's. The spectrum is of independent electrons on a finer mesh, with the empty bands raised by HSE06's shift. Tauc's line is fitted where α is 100,000 to 400,000 per cm. The index is at 1550 nm, from that spectrum alone. The index leaves out the defects' absorption, below the Tauc gap or under 0.25 eV in r²SCAN. A nearly gapless cell's index can be a fifth from the others'.", "check_against_measurements": {"summary": "Against measurements on chalcogenide films and glasses, this method's mean error, and its root-mean-square error in a change, were: density 3% low and 4% (32 cases, and 1 with no value); Young's modulus 14% low and 20% (32 cases); index 7% high and 11% (18 cases); dielectric constant κ 4% high and 24% (8 cases, and 2 with no value); Tauc gap 22% low and 29% (27 cases). Over amorphous materials of all sorts, they were 1% high and 2% for 50 bond lengths, and 1% high and 13% for 53 coordination numbers. Between like materials the Tauc gap did no better than predicting no change. There were too few cases to judge dielectric constant κ. No formation energy or thermal conductivity was compared.", "properties": {"density": {"bar": "met", "least_change_taken_as_resolved": "10%"}, "Young's modulus": {"bar": "missed, with an error in a change of 20%, against a bar of 13% and 44% for predicting no change", "least_change_taken_as_resolved": "22%"}, "refractive index": {"bar": "missed, with an error in a change of 11%, against a bar of 3.5% and 22% for predicting no change", "least_change_taken_as_resolved": "13%"}, "mean bond length": {"bar": "missed, with an error in a change of 2.7% among films, against a bar of 2% and 22% for predicting no change", "least_change_taken_as_resolved": "4%"}, "mean coordination number": {"bar": "missed, with an error in a change of 13% (15% among films), against a bar of 10% and 69% for predicting no change", "least_change_taken_as_resolved": "17%"}}, "failed": {"Tauc gap, between like materials": "an error in a change of 29%, against a bar of 9% and 24% for predicting no change"}}, "atoms_in_the_cell": {"Ge": 29, "Se": 10, "Te": 61}, "density_g_per_cm3": 5.291, "youngs_modulus_gpa": 20.157, "mean_coordination": 2.72, "mean_bond_length_angstrom": 2.649, "formation_energy_ev_per_atom": 0.026, "bulk_modulus_gpa": 16.437, "shear_modulus_gpa": 7.779, "failures": [], "structure_from_the_learned_potential": {"cubic_cell_side_angstrom": 14.874, "positions_angstrom": {"Ge": [[14.04, 11.926, 12.569], [5.89, 10.778, 2.294], [10.843, 8.257, 13.012], [6.146, 6.053, 11.325], [6.213, 14.739, 4.742], [2.465, 9.75, 2.65], [5.187, 0.378, 12.526], [3.046, 3.302, 13.03], [2.681, 11.508, 0.972], [10.804, 9.039, 5.674], [14.873, 1.67, 11.003], [8.446, 0.7, 11.178], [5.813, 5.33, 1.241], [4.714, 7.824, 7.839], [8.471, 11.497, 10.964], [0.331, 1.107, 7.556], [9.868, 4.926, 12.257], [11.472, 2.28, 3.037], [11.596, 14.532, 8.35], [3.535, 1.769, 5.537], [13.534, 6.422, 6.551], [2.681, 6.058, 0.891], [5.393, 4.188, 12.803], [11.524, 1.79, 11.202], [12.045, 7.017, 9.546], [12.674, 13.97, 13.264], [1.149, 9.076, 8.266], [13.739, 8.512, 10.735], [12.357, 6.032, 3.5]], "Se": [[1.229, 8.248, 10.518], [9.518, 6.527, 13.99], [14.548, 6.048, 4.426], [6.71, 3.621, 14.679], [4.592, 12.69, 1.74], [10.316, 8.395, 10.706], [4.624, 8.891, 3.06], [6.311, 8.207, 12.32], [13.09, 10.86, 10.693], [4.658, 6.812, 14.609]], "Te": [[2.787, 14.403, 6.706], [11.073, 13.808, 0.498], [0.955, 7.894, 1.631], [4.25, 5.901, 9.575], [6.037, 2.326, 11.001], [13.563, 2.932, 8.905], [13.549, 8.988, 7.306], [4.977, 12.748, 5.883], [7.401, 11.26, 4.389], [4.673, 1.272, 3.246], [1.673, 12.535, 12.2], [7.251, 14.224, 13.777], [11.787, 2.726, 5.583], [7.148, 9.156, 10.045], [3.808, 4.652, 2.767], [10.972, 6.0, 5.769], [7.286, 1.471, 6.537], [13.777, 9.989, 3.447], [13.126, 0.233, 6.019], [7.927, 3.946, 4.103], [1.306, 13.767, 3.762], [8.301, 5.165, 10.146], [13.74, 10.276, 14.581], [10.218, 11.155, 8.754], [12.411, 5.125, 11.595], [8.518, 9.229, 7.164], [0.242, 5.158, 8.276], [11.771, 11.725, 5.01], [8.9, 1.99, 2.389], [14.031, 1.385, 13.493], [6.548, 7.283, 6.094], [3.37, 1.035, 14.253], [2.579, 10.281, 13.554], [9.64, 13.184, 6.929], [10.894, 13.966, 11.375], [14.802, 14.262, 9.832], [2.44, 7.563, 6.566], [1.911, 11.507, 8.306], [1.308, 3.091, 5.251], [2.35, 2.772, 10.591], [13.721, 12.154, 6.965], [7.509, 10.226, 0.294], [9.881, 1.894, 9.011], [4.673, 10.192, 9.003], [11.78, 8.075, 1.975], [0.755, 1.79, 2.872], [6.079, 11.714, 13.279], [0.777, 13.258, 1.031], [9.598, 9.329, 3.241], [1.16, 4.727, 14.1], [8.208, 13.8, 3.352], [1.328, 10.905, 4.712], [12.171, 4.308, 1.597], [4.566, 13.4, 10.741], [7.127, 13.404, 9.532], [7.876, 6.256, 2.524], [9.807, 2.494, 13.208], [12.898, 0.211, 2.212], [10.876, 10.545, 14.338], [13.417, 7.561, 13.278], [5.134, 3.16, 7.03]]}}, "structure_relaxed_by_dft": {"cubic_cell_side_angstrom": 14.965, "positions_angstrom": {"Ge": [[14.131, 11.99, 12.64], [5.88, 10.772, 2.393], [10.81, 8.289, 13.004], [6.196, 6.204, 11.452], [6.222, 14.816, 4.752], [2.426, 9.756, 2.633], [5.241, 0.428, 12.67], [3.055, 3.384, 13.09], [2.748, 11.467, 0.933], [10.847, 9.154, 5.664], [0.085, 1.651, 10.904], [8.523, 0.853, 11.281], [5.747, 5.352, 1.284], [4.76, 7.892, 7.938], [8.447, 11.6, 11.129], [0.574, 1.269, 7.462], [9.876, 4.932, 12.312], [11.486, 2.105, 2.966], [12.578, 14.102, 8.292], [3.604, 1.85, 5.496], [13.708, 6.391, 6.675], [2.604, 6.128, 0.884], [5.38, 4.331, 12.895], [11.558, 2.066, 11.198], [12.208, 7.058, 9.612], [12.809, 14.106, 13.119], [1.105, 9.112, 8.433], [13.822, 8.576, 10.867], [12.328, 6.018, 3.687]], "Se": [[1.207, 8.239, 10.675], [9.502, 6.55, 14.016], [14.587, 6.164, 4.467], [6.639, 3.665, 14.799], [4.63, 12.667, 1.755], [10.381, 8.39, 10.663], [4.569, 8.929, 3.221], [6.356, 8.375, 12.446], [13.2, 10.919, 10.743], [4.612, 6.917, 14.795]], "Te": [[3.151, 14.787, 7.101], [11.226, 13.918, 0.24], [0.852, 7.931, 1.589], [4.264, 6.008, 9.714], [6.113, 2.415, 11.174], [13.709, 2.953, 8.852], [13.589, 8.971, 7.447], [4.923, 12.873, 5.9], [7.318, 11.296, 4.531], [4.628, 1.185, 3.2], [1.706, 12.56, 12.38], [7.289, 14.3, 13.95], [11.664, 2.302, 5.546], [7.22, 9.163, 10.11], [3.697, 4.689, 2.749], [11.167, 5.809, 6.063], [7.229, 1.429, 6.628], [13.7, 9.988, 3.508], [13.573, 0.171, 5.937], [7.925, 3.777, 4.024], [1.178, 13.822, 3.629], [8.272, 5.106, 10.201], [13.625, 10.39, 14.69], [10.242, 11.425, 8.864], [12.49, 5.133, 11.741], [8.62, 9.508, 7.291], [0.459, 5.135, 8.323], [11.802, 11.81, 5.068], [8.927, 1.822, 2.285], [14.137, 1.431, 13.368], [6.637, 7.423, 6.25], [3.279, 1.064, 14.274], [2.63, 10.25, 13.607], [10.063, 13.484, 6.983], [11.099, 14.322, 11.187], [0.34, 14.306, 9.766], [2.414, 7.648, 6.711], [1.86, 11.542, 8.404], [1.299, 3.108, 5.251], [2.356, 2.935, 10.619], [14.031, 12.118, 6.968], [7.453, 10.206, 0.354], [9.753, 2.241, 9.19], [4.792, 10.252, 9.097], [11.68, 8.056, 2.14], [0.558, 1.835, 2.86], [6.157, 11.773, 13.405], [0.979, 13.355, 0.891], [9.47, 9.433, 3.323], [1.147, 4.794, 14.143], [8.233, 13.765, 3.423], [1.234, 10.986, 4.615], [12.013, 4.348, 1.746], [4.631, 13.542, 10.875], [7.136, 13.436, 9.635], [7.841, 6.15, 2.601], [9.845, 2.547, 13.344], [12.97, 0.088, 2.14], [10.845, 10.577, 14.36], [13.343, 7.544, 13.363], [5.276, 3.411, 6.756]]}}, "run_times": ["melt and quench on a learned NEP in LAMMPS, and an anneal on PET-MAD-S 1.6, 6 runs (100 atoms): 1,064 to 1,222 s each on 4 vCPUs (AMD EPYC).", "r²SCAN+rVV10 relaxation in VASP, 6 runs (100 atoms): 742 to 3,798 s each on 16 vCPUs (AMD EPYC, Intel Xeon).", "r²SCAN response to a field in VASP, 2 runs (100 atoms): 2,507 to 3,152 s each on 16 vCPUs (AMD EPYC, Intel Xeon).", "r²SCAN+rVV10 force constants in VASP, 2 runs (100 atoms): 633 to 1,045 s each on 16 vCPUs (Intel Xeon).", "r²SCAN+rVV10 elastic constants in VASP, 6 runs (100 atoms): 804 to 1,500 s each on 16 vCPUs (AMD EPYC, Intel Xeon).", "HSE06 levels in VASP, 4 runs (100 atoms): 261 to 283 s each on 16 vCPUs (AMD EPYC, Intel Xeon).", "r²SCAN optical spectrum in VASP, 4 runs (100 atoms): 450 to 859 s each on 16 vCPUs (AMD EPYC, Intel Xeon).", "r²SCAN response to a field in VASP, with no result, 2 runs: 112 to 7,252 s each on 16 vCPUs (AMD EPYC, Intel Xeon)."]}